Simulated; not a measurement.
{"formula": "CsCdAuS2", "space_group": "Cmme", "property": "refractive index and optical absorption", "method": {"name": "r²SCAN+rVV10 by independent particles, moved to HSE06's gap, without excitons, local fields, phonons or spin–orbit coupling", "program": "dft", "known_error": "In our tests on 54 crystals with direct gaps over 1.2 eV, it missed the refractive index measured below the gap by 3% on average, while Abbe numbers were about a quarter too high, and absorption near the edge was often only half the measured."}, "notes": ["If p, d or f levels of Au form a band edge, spin–orbit coupling mixes them, which can brighten a weak or forbidden transition, though not one that parity forbids, and can shrink the spread between polarisations.", "The onsets share the error of HSE06's gap. In our tests on 150 semiconductors to which it gave 1 to 4 eV, HSE06 missed the measured gap by 0.3 eV on average, and was up to about 1 eV too narrow in ionic ones.", "Coordinates of k are in the reciprocal axes of the conventional cell.", "The remaining notes are on the crystal's structure and ground state.", "The gap in r²SCAN+rVV10 is typically 20 to 30% too narrow, by our tests.", "With spin–orbit coupling a gap in r²SCAN+rVV10 is usually too narrow, so it needn't be nearer the real one than the gap without."], "caution": "Some of these results are doubtful; see the notes after them.", "values": {"refractive_index_at_long_wavelengths": 2.27, "electronic_permittivity": 5.15, "refractive_index_at_589_nm": 2.38, "refractive_index_at_589_nm_by_polarisation": {"along a": 2.39, "along b": 2.34, "along c": 2.41}, "birefringence_at_long_wavelengths": 0.065, "birefringence_at_589_nm": 0.069, "abbe_number": 15, "onset_of_direct_absorption_at_1_per_μm_eV": 3.36, "onset_above_band_gap_eV": 0.28, "onset_of_direct_absorption_at_10_per_μm_eV": 3.96, "direct_absorption_at_589_nm_per_μm": 0, "efficiency_of_an_ideal_solar_cell_0.5_μm_thick_by_direct_absorption_percent": 1.7}, "structure": {"cell": {"a": 6.532, "b": 13.949, "c": 6.056}, "sites": [["Cs", "4g", 0, 0.25, 0.2713], ["Cd", "4a", 0.25, 0, 0], ["Au", "4d", 0, 0, 0.5], ["S", "8m", 0, 0.1103, 0.7869]], "relaxed_in": "r²SCAN+rVV10", "starting_structure": "a measured one from the Crystallography Open Database"}, "ground_state": {"method": "r²SCAN+rVV10", "program": "dft", "energy_above_hull_meV_per_atom": 0, "magnetic_order": "none"}, "notes_on_the_results": {"notes": ["Every transition is moved up by 0.58 eV, which makes the least direct gap 3.31 eV, as in HSE06. The band gap in HSE06 is 3.08 eV, and without phonons nothing is absorbed between the two.", "The transition across r²SCAN+rVV10's least direct gap, at a point near k = (0, 0, 0.13), is weak: its Kane energy 2|p|²/m is 0.47 eV, as a mean over polarisations (0.00 along a, 1.4 along b and 0.00 along c). The first transition at that point whose mean Kane energy is 1 eV or more lies 0.61 eV higher.", "Some polarisation reaches 1 per μm at 3.33 eV, and at 3.59 eV all of them do, a spread of 0.26 eV. By axis, it is first reached at 3.59 eV along a, 3.33 eV along b and 3.43 eV along c.", "Up to 10 eV, the mean ε₂, smoothed, has peaks of 7.9 at 4.8 eV and 8.2 at 6.6 eV.", "Sunlight (AM1.5G) offers 1.5 mA/cm² above the band gap of 3.08 eV, of which a film 500 nm thick on a mirror, with no reflection at its front, absorbs 0.7 by direct transitions. With only the radiative loss of a perfect absorber with that gap, a film's efficiency would be 1.7%.", "Spin–orbit coupling, which is left out, narrows the least direct gap by 0.21 eV, and may move the onsets by as much."]}, "run_times": {"this_property": ["HSE06 single point with band energies (10 atoms, 36 k-points, bands at 5 k-points): 29 s on 16 vCPUs (Intel Xeon).", "r²SCAN+rVV10 single point with independent-particle optics, 2 runs (10 atoms, 64 k-points): 27 s (1 k-point for the optics, 22 empty bands) and 4.2 min (50 empty bands) on 4 vCPUs (Intel Xeon).", "Together these used 27 vCPU-minutes."]}}